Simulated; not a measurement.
{"step": "SiFI2* → SiI2* + F*", "face": "PtSi(011)", "about": "Part of a network of reactions for the thermal atomic layer deposition of PtSi on itself. The slab was cut from the crystal at rev-vdW-DF2's lattice (a = 5.657, b = 3.626, c = 5.967 Å), and is 8.2 Å thick, with its lowest 50% of atoms held and Si outermost. In rev-vdW-DF2 it had the lowest surface energy of 37 endings of 9 low-index faces that aren't polar, each in its smallest cell, at chemical potentials midway between those of the film's equilibria with its two neighbouring solids. In rev-vdW-DF2's tests of this slab with Cl, CO and an adatom, a finer k-mesh than the energies' moved an energy of adsorption by up to 0.02 eV (1.4%), and more held layers by 0.11 eV (9.7%), where the percentages are of those energies' mean size.", "method": "Plane-wave PAW DFT in our DFT code. rev-vdW-DF2 made the structures and vibrations, from starts that learned potentials proposed, and r²SCAN+rVV10, optB88-vdW and RPBE are single points on those structures. optB88-vdW is close kin to rev-vdW-DF2, so their agreement shows little, and RPBE has no dispersion, so it binds large fragments too weakly. A star marks what is adsorbed. Each fragment is alone in its cell on a clean face, where a film that grows is crowded and rough. Energies are electronic, with no zero-point energy unless they say so. The slab is Pt48Si48, with its lowest 48 atoms held, in a cell of 1.58 nm² by 25 Å, with a dipole correction. Its k-mesh is 2×2 shifted for structures and 2×2 shifted for energies, which are extrapolated from a Gaussian smearing of 0.2 eV. Each energy had a search for lower electronic states. rev-vdW-DF2's also tested for a magnet, and the other methods have spin only where it found one. Wavenumbers are with the slab held still, so by the reduced mass the stretch of a bond to one of its atoms is too low, by up to about half where that atom is much the lighter. Reactants and products are each at their lowest found, and apart, from runs that aren't among those timed here. Atoms count as bonded within 1.22 times the sum of their covalent radii plus 0.1 Å, and hollows of different stacking aren't told apart.", "search": "The learned potential PET-MAD began 18 scans and 40 guesses with the bonds half made, and refined the lowest, which it also tried at 24 other places. Another learned potential climbed from 32 copies of the lowest tops. DFT tried 4 of the lowest paths, and a lower one may exist. Moves between sites and conformers are taken to be faster than the step. One calculator jumped between all these structures, which is the likely cause of any warning on its trajectory's energy.", "known_errors": ["Against 15 barriers of small molecules on Ru, Rh, Ir and NiAl, derived from measurements (three are those of functionals that match molecular beams, one of them RPBE), the mean absolute error was 0.41 eV (46% of the mean size) in rev-vdW-DF2, 0.50 (55%) in r²SCAN+rVV10, 0.35 (39%) in optB88-vdW and 0.16 (18%) in RPBE. On average rev-vdW-DF2 put the 7 from the gas 0.56 eV (77%) too low, the 5 splittings on the surface 0.29 eV (31%) too low and the 3 recombinations 0.28 eV (22%) too high. In rev-vdW-DF2, 29 differences between them of over 0.2 eV (0.87 on average) were 58% off, and 86% had the right sign. So rev-vdW-DF2 missed our pass mark (0.2 eV and 25%, with differences under 50% off and 85% right in sign). RPBE met it. Trends between faces are barely tested. No measured case had a halogen, a precursor or a large ligand, or was on Mo or a silicide.", "A random 162 steps were searched again on PET-MAD alone, about three times as hard and from another seed. In rev-vdW-DF2 its top was over 0.1 eV lower (about 14% of a typical barrier) in 24, and that much higher in 11. Only 10 of the lower ones were converged saddles that lead to the products, and those were at most 0.5 eV lower.", "As a test of the program alone, VASP made r²SCAN+rVV10 single points on the same structures for 1099 steps of smaller fragments without spin. Its barriers differed from our DFT code's by a mean 0.004 eV (0.6% of their mean size), and by at most 0.03."], "outcome": "The top is a saddle that was converged on DFT's forces, with a negative curvature along its mode. DFT relaxations from its two sides gave the structures before and after it. Those could stop at 0.05 eV/Å, so either may be a shelf and no true minimum.", "top_above_the_reactants_eV": {"rev-vdW-DF2": 0.57, "r²SCAN+rVV10": 0.72, "optB88-vdW": 0.61, "RPBE": 0.98, "range": "0.41 eV, 57% of their mean size (0.15 eV without RPBE)"}, "reaction_energy_eV": {"rev-vdW-DF2": -0.44, "r²SCAN+rVV10": -0.41, "optB88-vdW": -0.39, "RPBE": -0.16, "range": "0.28 eV, 80% of their mean size (0.05 eV without RPBE)", "signs": "agree"}, "rates": {"about": "By transition-state theory, at kT/h over the highest in free energy of the top and the two sides, with no tunnelling, diffusion or count of equivalent paths. Where two fragments meet, a constant is per site, and is to be multiplied by both coverages. The adsorbate's atoms vibrate harmonically on a rigid slab, with imaginary modes and those under 50 cm⁻¹ raised to that, which understates the entropy of what is loosely bound.", "°C": [200, 300, 400], "forward": {"rev-vdW-DF2_zero_point_change_to_the_top_eV": -0.03, "rev-vdW-DF2_prefactor_over_the_top_at_300_°C_per_s": "1.2e+12", "log10_rate_constant_per_s": {"rev-vdW-DF2": [6.2, 7.3, 8.0], "r²SCAN+rVV10": [4.7, 6.0, 6.9], "optB88-vdW": [5.9, 7.0, 7.8], "RPBE": [2.0, 3.7, 5.0], "range": [4.2, 3.6, 3.0], "range_without_RPBE": [1.5, 1.3, 1.1]}}, "backward": {"rev-vdW-DF2_zero_point_change_to_the_top_eV": -0.01, "rev-vdW-DF2_prefactor_over_the_top_at_300_°C_per_s": "1.2e+12", "log10_rate_constant_per_s": {"rev-vdW-DF2": [1.4, 3.3, 4.6], "r²SCAN+rVV10": [0.2, 2.2, 3.7], "optB88-vdW": [1.6, 3.4, 4.7], "RPBE": [0.0, 2.1, 3.6], "range": [1.6, 1.3, 1.1], "range_without_RPBE": [1.4, 1.2, 1.0]}}}, "in_rev-vdW-DF2": {"apart": {"SiFI2*": "Si to 1 Si", "F*": "F to 1 Si", "SiI2*": "Si to 2 Pt and 1 Si"}, "along_the_path": {"before": {"eV_against_the_top_on_the_structures_mesh": -0.42, "parting_F1–Si2_Å": 1.61, "bonded": "Si to 1 Pt; I to 1 Si"}, "top": {"eV_against_the_top_on_the_structures_mesh": 0.0, "parting_F1–Si2_Å": 1.8, "bonded": "F to 1 Si; Si to 1 Pt"}, "after": {"eV_against_the_top_on_the_structures_mesh": -0.99, "parting_F1–Si2_Å": 4.11, "bonded": "F to 1 Si; Si to 1 Pt and 1 Si; I to 1 Si"}}, "at_the_top": {"bonds_to_the_slab_Å": {"F1–Si(s)": [1.99], "Si2–Pt(s)": [2.38]}, "own_bonds_Å": {"F1–Si2": 1.8, "Si2–I3": 2.5, "Si2–I4": 2.49}, "bader_charge_e": -0.16, "bader_charges_e": {"F1": -0.91, "Si2": 1.57, "I3": -0.4, "I4": -0.42}, "work_function_eV": {"clean": 5.07, "with_it": 5.05}, "d_band_centre_of_the_bonded_atoms_when_clean_eV": -3.52, "largest_move_of_a_slab_atom_Å": 0.27, "wavenumbers_cm-1": "27i 18 29 56 63 98 170 193 205 342 373 423", "structure_Å": "F1 0.00 0.00 1.41; Si2 1.79 -0.11 1.42; I3 1.93 -2.02 3.03; I4 2.27 1.93 2.77; Si(s) -1.07 0.38 -0.22; Pt(s) 2.85 -0.41 -0.69"}}, "run_times": ["a search for a fragment's poses with the learned potential PET-MAD (100 atoms): 565 s on 16 vCPUs (Intel Xeon).", "a search for a step's saddles with the learned potential PET-MAD (100 atoms): 1,854 s on 16 vCPUs (Intel Xeon).", "rev-vdW-DF2 search for a saddle and its ends in our DFT code, with the learned potential PET-MAD choosing the steps, 2 runs (100 atoms): 776 to 1,167 s each on 16 vCPUs (AMD EPYC).", "rev-vdW-DF2 relaxation of a slab in our DFT code (96 atoms): 43 s on 16 vCPUs (AMD EPYC).", "rev-vdW-DF2 single point on a slab in our DFT code, with a search for lower electronic states, 3 runs (96 to 100 atoms): 25 to 386 s each on 16 vCPUs (AMD EPYC, Intel Xeon).", "r²SCAN+rVV10 single point on a slab in our DFT code, with a search for lower electronic states, 2 runs (96 to 100 atoms): 137 to 146 s each on 16 vCPUs (AMD EPYC).", "optB88-vdW single point on a slab in our DFT code, with a search for lower electronic states, 2 runs (96 to 100 atoms): 42 to 47 s each on 16 vCPUs (AMD EPYC).", "RPBE single point on a slab in our DFT code, with a search for lower electronic states, 2 runs (96 to 100 atoms): 25 to 31 s each on 16 vCPUs (AMD EPYC).", "searches for saddles and their ends with a learned potential, and not DFT (100 atoms): 16 s on one shared H100.", "rev-vdW-DF2 force constants of an adsorbate by finite differences in our DFT code (100 atoms): 640 s on 16 vCPUs (AMD EPYC)."]}